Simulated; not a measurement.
{"formula": "Ba2In3Ge2", "space_group": "C2/m", "property": "orbital make-up of the electronic states", "method": {"name": "r²SCAN, with Löwdin's projections of the states", "program": "our DFT code", "known_error": "In our tests on 61 crystals, our DFT code and VASP agreed within 0.05 eV on a centre and 1 point on a share nine times in ten, but another choice of orbitals often changes a share by 10 to 60% of itself, and typically moves a centre by 0.1 eV, or by 0.3 for an early metal's d and 0.7 for a metal's p."}, "notes": ["Our DFT code projects the states on free atoms' orbitals, made orthogonal by Löwdin's method, and our own script averages over energy, so counts and shares are approximate.", "A shell's centre is the mean energy of the middle 80% of its filled states, over all its element's atoms, and its marks are the means around their 10% and 90% points. Its count includes its share of the bonds, so a formally empty shell has one too.", "Energies are from the Fermi level, and states are counted down to −17 eV. A shell may have gaps between its marks, so its centre is a mean and needn't be a level. Weight in a distant band can pull a mark far out, and the centre too.", "Densities of states are of both spins, and are converged to about 5%, except beside narrow peaks and in dips. Those at the Fermi level are averaged over about 0.1 eV, so beside a steep edge they take in its tail.", "The rest of the states lies in shells that aren't named, such as most elements' outer s, or in no orbital, as between the atoms. Most metals' empty p shells aren't projected on, so their neighbours' counts and shares take in part of that weight.", "The empty d shell of Ba is projected on for the shares, and not for the counts.", "The d shell of Ba is wide enough to take in part of the neighbours' states, so its weight at the Fermi level can be too high.", "These states are calculated without spin–orbit coupling, which would split Ba 5p and In 5p."], "structure": {"cell": {"a": 11.78, "b": 4.737, "c": 7.538, "beta": 99.65}, "sites": [["Ba", "4i", 0.3681, 0, 0.6653], ["In", "2a", 0, 0, 0], ["In", "4i", 0.3246, 0, 0.1306], ["Ge", "4i", 0.0755, 0, 0.6391]], "relaxed_in": "r²SCAN", "starting_structure": "a calculated one from the Alexandria database"}, "values": {"filled_shells": {"Ba 5p": {"electrons_per_atom": 5.9, "centre_eV": -13.78, "lower_mark_eV": -14.0, "upper_mark_eV": -13.1}, "In 5s": {"electrons_per_atom": 1.4, "centre_eV": -4.79, "lower_mark_eV": -7.6, "upper_mark_eV": -1.3}, "In 5p": {"electrons_per_atom": 2.0, "centre_eV": -2.61, "lower_mark_eV": -8.5, "upper_mark_eV": -0.5}, "Ge 4s": {"electrons_per_atom": 1.5, "centre_eV": -8.09, "lower_mark_eV": -10.0, "upper_mark_eV": -3.9}, "Ge 4p": {"electrons_per_atom": 3.2, "centre_eV": -2.33, "lower_mark_eV": -7.0, "upper_mark_eV": -0.6}}, "states_at_the_fermi_level_per_eV_per_atom": 0.38, "mean_states_per_eV_per_atom_in_ranges_from_the_fermi_level": {"−1.5 to 0 eV": 0.54, "−0.3 to 0 eV": 0.43, "0 to 0.3 eV": 0.37, "0 to 1.5 eV": 0.5}, "shares_at_the_fermi_level_percent": {"In 5p": 34, "Ba 5d": 30, "Ge 4p": 20, "In 5s": 9, "Ge 4s": 1, "the rest": 5}, "states_at_the_fermi_level_per_eV_per_atom_of_its_element": {"Ba 5d": 0.41, "In 5s": 0.082, "In 5p": 0.31, "Ge 4s": 0.019, "Ge 4p": 0.27}}, "ground_state": {"method": "r²SCAN", "program": "our DFT code", "energy_above_hull_meV_per_atom": 139, "magnetic_order": "none"}, "notes_on_the_results": {"notes": ["Within 1.5 eV of the Fermi level the density of states, per eV and atom and averaged over about 0.1 eV, is highest (0.78) at the lower end of that range. Within 1.5 eV of the Fermi level it is lowest (0.36) at +0.10 eV."]}, "run_times": {"this_property": ["Our DFT code, r²SCAN single point with density of states, 2 runs (7 atoms, 320 k-points, 2,025-point k-mesh for the density of states): 81 to 94 s each on 16 vCPUs (Intel Xeon).", "Of these, the runs added for the analysis of the shells (methods run: r²SCAN) used 22 vCPU-minutes.", "Of these, the runs added for the analysis of the Fermi level (methods run: r²SCAN) used 25 vCPU-minutes.", "A calculation may also rest on runs that weren't added for it."]}}